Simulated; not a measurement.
{"material": "amorphous SiO₂/largely crystalline HfO₂ with an oxide layer of 75% V and 25% Lu", "family": "dipole layers between amorphous silica and largely crystalline hafnia", "design": {"dopant": "Lu", "codopant": "V", "share": 75}, "added_cations_1e14_per_cm2": {"Lu": 1.81, "V": 5.44}, "method": "Learned potentials made this structure. NEP89 quenched the two films, and PET-MAD relaxed them, and then, with every mass set to 25 u, melted the middle of the stack at 5000 K, held it at 3200 K for 4.5 ps, cooled it to 1400 K in 9 ps and then to 100 K, and relaxed it. r²SCAN at 500 eV (PAW, Γ point, dipole correction) then relaxed it for up to 12 steps, towards 0.12 eV/Å. Atoms tagged 0 stayed where the potentials put them, and those tagged 2 moved as one body. The undoped stacks' and crystalline oxides' values were calculated beforehand in the DFT code, with the same PAW files. A threshold shift is the vacuum step of a blank, which is the same stack with a layer of HfO₂, less this stack's.", "check_against_measurements": "This method missed its check: for six elements, differences between mean shifts were 0.32 V off, where 0.25 was allowed and predicting no change gives 0.44. That supports a large change's direction, and not its size. The other quantities are unchecked. No measured shift was compared for Lu. No measured shift was compared for V.", "limits": "There is no silicon channel, gate metal or fixed charge, and the layer was put at the interface by hand. The potentials have no explicit long-range electrostatics. PET-MAD's energies favour large dipoles more than r²SCAN's do, so it probably exaggerates differences between layers. The slab's free faces can set its gap. The melt's height is fixed by an assumed volume for each oxide, which the added thickness mostly repeats.", "note": "This is one small glass. Its step scatters from glass to glass by 0.6 to 1.2 V, depending on the layer, so only the mean of many is a prediction. A state's shares are as the DFT code divides it among the atoms, and another division would give other shares.", "zero_of_the_shifts": "The blank only adds HfO₂ to HfO₂, which should shift nothing, yet its vacuum step lies 0.26 ± 0.05 V from that of the stack with no layer, for an unknown cause. So the zero of these shifts is unsure by about that much, and those from the blank were mostly more negative than the measured ones. This layer's mean shift is negative from the blank and positive from the stack with no layer, so the calculation doesn't show which way it moves a threshold.", "threshold_shift_of_all_cells_V": {"mean": -0.112, "standard_error": 0.066, "cells": 127, "mean_from_the_stack_with_no_layer": 0.15}, "r2SCAN": {"vacuum_step_hafnia_less_silica_eV": -1.279, "slab_gap_eV": 2.534, "highest_filled_state_shares": {"O": 0.95, "Si": 0.0, "Hf": 0.04, "V": 0.0, "Lu": 0.0}, "lowest_empty_state_shares": {"O": 0.25, "Si": 0.02, "Hf": 0.0, "V": 0.74, "Lu": 0.0}, "threshold_shift_V": 0.013, "largest_force_left_eV_per_angstrom": 0.094, "dopants": {"Lu": {"effective_coordination_number": 5.9, "oxygen_bond_angstrom": 2.244, "share_of_its_oxygens_on_Si": 0.46, "share_of_its_oxygens_on_Hf": 0.23}, "V": {"effective_coordination_number": 3.66, "oxygen_bond_angstrom": 1.708, "share_of_its_oxygens_on_Si": 0.43, "share_of_its_oxygens_on_Hf": 0.17}}, "Si_O_Si_bridges": 40, "oxygens_on_one_Si": 16, "O_O_bonds": 0}, "structure_from_the_learned_potentials": {"cell_angstrom": [10.5, 10.5, 30.0], "elements": "O O Si O O O O O O Si Si O Si Si Si O O O Si O O O Si O O O Si Si O O Si O O O Si O Si O O Si O O O O O Si O Si O Si Si O O Si Si Si O O O O O Si O O O O Si Si O O O O Hf O O Hf Hf O O Hf O O O Hf O O O O O O O O O Hf O O O Hf Hf O O Hf O Hf O O Hf O Hf O Hf O O O Hf O Hf Hf O O O O O Hf Hf O Hf Hf Hf Hf O O O O O O Hf O O O O Hf O O O O O V V O O O Lu O O O V V O Lu V O O O O V O O O O", "tags": "01111011100000101111101111100001011011100010001001100011011011101101010121122121111122211211222211222111122221212111122222112112111111221122222211111111111111111111111111", "positions_angstrom": [[4.499, 5.243, 8.237], [1.803, 2.768, 10.111], [4.218, 2.451, 11.54], [2.104, 9.845, 17.409], [1.012, 8.626, 13.673], [5.368, 9.921, 8.067], [8.016, 2.627, 11.552], [9.884, 0.916, 11.263], [3.772, 1.108, 10.815], [0.792, 3.009, 8.888], [7.914, 2.068, 6.614], [8.447, 5.785, 8.747], [2.76, 0.124, 5.873], [0.438, 2.083, 6.103], [7.685, 6.059, 10.224], [2.792, 8.955, 5.46], [5.252, 8.053, 14.413], [6.973, 7.446, 10.604], [2.75, 6.306, 11.581], [8.6, 5.671, 11.569], [9.971, 8.93, 11.524], [0.823, 3.657, 5.718], [3.442, 10.088, 11.207], [6.279, 1.181, 10.022], [7.539, 0.036, 11.946], [1.58, 5.61, 14.822], [1.682, 3.435, 11.608], [3.788, 9.513, 8.261], [1.086, 4.467, 8.169], [6.609, 2.054, 5.608], [2.963, 7.455, 6.291], [6.438, 4.984, 10.112], [4.731, 3.863, 5.983], [4.354, 3.626, 10.43], [4.869, 5.01, 9.797], [4.02, 1.155, 5.455], [4.378, 8.65, 15.637], [1.764, 7.533, 11.312], [1.914, 10.081, 11.77], [8.201, 5.135, 7.29], [9.337, 1.757, 5.86], [6.716, 5.608, 6.721], [0.182, 3.177, 12.152], [8.079, 3.522, 7.318], [2.84, 0.066, 7.492], [6.01, 0.874, 8.483], [8.84, 4.609, 14.043], [5.057, 2.26, 6.141], [9.622, 5.495, 6.52], [9.579, 2.5, 11.155], [6.866, 1.474, 11.492], [3.342, 8.028, 7.768], [1.396, 0.926, 5.413], [5.08, 5.308, 6.708], [1.026, 8.768, 12.052], [8.54, 5.976, 13.198], [7.493, 1.018, 7.804], [4.348, 5.44, 18.63], [9.008, 3.984, 17.007], [1.676, 6.366, 6.307], [4.126, 6.253, 10.656], [4.008, 4.638, 17.186], [9.834, 3.03, 9.648], [4.261, 6.503, 5.91], [3.417, 9.347, 9.789], [1.84, 5.023, 11.44], [0.707, 5.04, 6.657], [9.148, 10.237, 12.067], [0.707, 1.94, 7.685], [2.951, 2.906, 12.481], [5.08, 1.998, 7.754], [4.513, 9.358, 12.121], [8.996, 4.634, 23.048], [5.444, 10.147, 20.861], [5.612, 2.111, 12.32], [3.744, 2.047, 24.154], [7.244, 2.048, 24.156], [5.471, 8.362, 16.829], [5.494, 5.996, 24.528], [1.818, 8.847, 19.252], [1.956, 7.39, 20.717], [5.522, 7.476, 20.62], [0.024, 10.236, 18.89], [8.929, 8.842, 19.343], [0.24, 8.77, 22.772], [8.997, 3.191, 24.578], [3.744, 8.769, 22.769], [5.448, 4.958, 20.922], [7.268, 10.13, 19.014], [3.748, 6.048, 22.57], [2.46, 4.275, 17.388], [5.194, 3.547, 17.241], [7.239, 8.768, 22.77], [8.989, 9.882, 23.055], [7.242, 6.049, 22.57], [8.99, 0.748, 24.528], [2.101, 4.905, 20.758], [0.221, 6.282, 20.473], [5.492, 9.886, 23.058], [7.249, 3.519, 22.762], [1.993, 3.189, 24.571], [0.16, 1.062, 20.438], [8.949, 2.2, 20.538], [5.604, 3.69, 19.249], [9.008, 4.904, 20.917], [0.245, 6.05, 22.568], [5.497, 4.636, 23.047], [5.493, 0.751, 24.534], [0.241, 7.293, 24.158], [8.983, 10.141, 20.951], [3.743, 7.294, 24.158], [4.136, 0.198, 18.714], [8.988, 8.437, 24.582], [7.302, 4.884, 19.05], [8.996, 3.737, 19.114], [3.662, 8.043, 19.012], [7.244, 6.3, 20.469], [0.243, 2.046, 24.152], [1.992, 5.994, 24.524], [3.747, 3.518, 22.76], [1.993, 0.747, 24.525], [0.24, 0.799, 22.569], [0.157, 7.715, 18.929], [7.229, 0.996, 20.465], [7.239, 7.293, 24.159], [10.469, 9.247, 15.991], [1.807, 3.603, 19.148], [1.992, 9.881, 23.053], [5.588, 8.856, 19.084], [3.778, 6.406, 20.408], [5.625, 2.196, 20.711], [7.217, 2.362, 18.654], [2.01, 10.139, 20.791], [0.168, 4.906, 19.012], [3.75, 0.799, 22.571], [1.992, 8.437, 24.581], [3.782, 1.206, 20.502], [1.851, 2.113, 20.661], [7.24, 0.799, 22.572], [0.245, 3.519, 22.758], [5.49, 8.44, 24.587], [1.996, 4.633, 23.047], [8.993, 5.996, 24.526], [5.495, 3.193, 24.573], [5.788, 0.768, 16.782], [8.523, 0.74, 16.924], [8.977, 7.443, 20.796], [7.127, 1.664, 16.915], [2.993, 6.29, 14.776], [7.067, 6.635, 13.577], [2.968, 7.801, 15.677], [2.448, 1.712, 16.782], [0.228, 0.82, 16.898], [7.08, 6.094, 16.232], [9.587, 7.075, 13.765], [3.521, 6.463, 13.022], [3.399, 0.416, 17.064], [6.792, 7.423, 15.428], [0.209, 2.331, 18.646], [5.573, 7.607, 12.2], [9.928, 8.713, 14.537], [4.156, 5.415, 15.745], [9.358, 10.159, 13.695], [7.396, 2.611, 15.416], [8.141, 8.402, 15.394], [8.931, 3.466, 15.41], [7.308, 7.667, 18.879], [10.129, 2.31, 15.31], [3.89, 10.189, 15.524], [3.716, 2.868, 19.332]]}, "structure_after_r2SCAN": {"cell_angstrom": [10.5, 10.5, 30.0], "elements": "O O Si O O O O O O Si Si O Si Si Si O O O Si O O O Si O O O Si Si O O Si O O O Si O Si O O Si O O O O O Si O Si O Si Si O O Si Si Si O O O O O Si O O O O Si Si O O O O Hf O O Hf Hf O O Hf O O O Hf O O O O O O O O O Hf O O O Hf Hf O O Hf O Hf O O Hf O Hf O Hf O O O Hf O Hf Hf O O O O O Hf Hf O Hf Hf Hf Hf O O O O O O Hf O O O O Hf O O O O O V V O O O Lu O O O V V O Lu V O O O O V O O O O", "tags": "01111011100000101111101111100001011011100010001001100011011011101101010121122121111122211211222211222111122221212111122222112112111111221122222211111111111111111111111111", "positions_angstrom": [[4.499, 5.243, 8.237], [1.812, 2.747, 10.099], [4.217, 2.464, 11.564], [2.171, 9.732, 17.236], [1.008, 8.504, 13.573], [5.368, 9.921, 8.067], [8.008, 2.625, 11.522], [9.898, 0.924, 11.347], [3.757, 1.113, 10.87], [0.792, 3.009, 8.888], [7.914, 2.068, 6.614], [8.447, 5.785, 8.747], [2.76, 0.124, 5.873], [0.438, 2.083, 6.103], [7.698, 6.044, 10.201], [2.792, 8.955, 5.46], [5.273, 7.912, 14.298], [7.037, 7.447, 10.597], [2.708, 6.316, 11.474], [8.622, 5.563, 11.486], [9.958, 8.937, 11.447], [0.823, 3.657, 5.718], [3.439, 10.083, 11.216], [6.254, 1.173, 10.027], [7.534, 0.044, 11.945], [1.51, 5.555, 14.74], [1.682, 3.444, 11.579], [3.788, 9.513, 8.261], [1.086, 4.467, 8.169], [6.609, 2.054, 5.608], [2.963, 7.455, 6.291], [6.427, 5.001, 10.106], [4.731, 3.863, 5.983], [4.364, 3.62, 10.434], [4.866, 4.997, 9.786], [4.02, 1.155, 5.455], [4.401, 8.523, 15.507], [1.735, 7.54, 11.158], [1.908, 10.059, 11.765], [8.201, 5.135, 7.29], [9.337, 1.757, 5.86], [6.716, 5.608, 6.721], [0.186, 3.202, 12.137], [8.079, 3.522, 7.318], [2.84, 0.066, 7.492], [6.01, 0.874, 8.483], [8.842, 4.474, 13.93], [5.057, 2.26, 6.141], [9.622, 5.495, 6.52], [9.58, 2.499, 11.162], [6.857, 1.476, 11.492], [3.342, 8.028, 7.768], [1.396, 0.926, 5.413], [5.08, 5.308, 6.708], [1.007, 8.741, 11.964], [8.55, 5.847, 13.103], [7.493, 1.018, 7.804], [4.394, 5.268, 18.392], [9.021, 3.796, 16.813], [1.676, 6.366, 6.307], [4.122, 6.259, 10.606], [4.007, 4.477, 16.956], [9.837, 3.0, 9.646], [4.261, 6.503, 5.91], [3.413, 9.372, 9.784], [1.816, 5.024, 11.33], [0.707, 5.04, 6.657], [9.132, 10.21, 12.066], [0.707, 1.94, 7.685], [2.946, 2.956, 12.482], [5.08, 1.998, 7.754], [4.514, 9.326, 12.1], [9.013, 4.412, 22.812], [5.463, 9.948, 20.642], [5.616, 2.125, 12.33], [3.762, 1.825, 23.917], [7.262, 1.826, 23.919], [5.488, 8.22, 16.692], [5.511, 5.774, 24.292], [1.826, 8.627, 19.025], [1.966, 7.183, 20.49], [5.539, 7.269, 20.419], [0.061, 10.007, 18.674], [8.95, 8.615, 19.102], [0.258, 8.548, 22.536], [9.014, 2.97, 24.341], [3.761, 8.548, 22.533], [5.461, 4.744, 20.678], [7.29, 9.926, 18.784], [3.765, 5.826, 22.334], [2.456, 4.147, 17.19], [5.148, 3.342, 16.997], [7.256, 8.547, 22.534], [9.006, 9.66, 22.819], [7.259, 5.828, 22.334], [9.007, 0.526, 24.292], [2.118, 4.696, 20.522], [0.239, 6.068, 20.24], [5.509, 9.664, 22.822], [7.266, 3.298, 22.526], [2.01, 2.967, 24.335], [0.182, 0.839, 20.216], [8.967, 1.98, 20.322], [5.621, 3.48, 18.985], [9.019, 4.69, 20.692], [0.262, 5.828, 22.332], [5.514, 4.414, 22.81], [5.51, 0.529, 24.298], [0.258, 7.071, 23.922], [9.009, 9.916, 20.711], [3.76, 7.072, 23.922], [4.227, 0.053, 18.49], [9.006, 8.216, 24.346], [7.325, 4.664, 18.83], [9.012, 3.519, 18.914], [3.681, 7.861, 18.809], [7.252, 6.085, 20.239], [0.26, 1.825, 23.916], [2.009, 5.772, 24.288], [3.764, 3.296, 22.524], [2.01, 0.525, 24.289], [0.258, 0.577, 22.333], [0.175, 7.48, 18.693], [7.25, 0.783, 20.234], [7.256, 7.072, 23.923], [10.515, 8.999, 15.923], [1.818, 3.394, 18.917], [2.009, 9.659, 22.817], [5.611, 8.655, 18.895], [3.799, 6.204, 20.181], [5.661, 1.995, 20.46], [7.253, 2.146, 18.4], [2.04, 9.926, 20.551], [0.175, 4.68, 18.799], [3.767, 0.577, 22.335], [2.009, 8.215, 24.345], [3.806, 1.026, 20.29], [1.86, 1.905, 20.443], [7.257, 0.578, 22.336], [0.262, 3.297, 22.522], [5.507, 8.219, 24.351], [2.013, 4.411, 22.81], [9.01, 5.774, 24.29], [5.512, 2.972, 24.337], [5.892, 0.545, 16.522], [8.634, 0.466, 16.716], [8.995, 7.228, 20.559], [7.244, 1.403, 16.689], [2.929, 6.215, 14.665], [7.073, 6.487, 13.482], [2.984, 7.695, 15.61], [2.5, 1.602, 16.62], [0.315, 0.631, 16.708], [6.989, 5.868, 16.111], [9.618, 6.942, 13.606], [3.435, 6.467, 12.933], [3.464, 0.309, 16.876], [6.792, 7.216, 15.316], [0.224, 2.107, 18.425], [5.549, 7.546, 12.12], [9.929, 8.532, 14.466], [4.128, 5.28, 15.528], [9.328, 10.004, 13.687], [7.512, 2.34, 15.185], [8.205, 8.113, 15.338], [9.003, 3.274, 15.226], [7.316, 7.453, 18.664], [10.241, 2.161, 15.134], [3.922, 10.061, 15.337], [3.728, 2.684, 19.133]]}, "run_times": ["melt and quench of 2 cells with the learned potential PET-MAD, 64 runs (170 atoms): 2,165 to 5,495 s each on 4 vCPUs (AMD EPYC, Intel Xeon).", "r²SCAN relaxation, 128 runs (170 atoms): 115 to 897 s each on 16 vCPUs (AMD EPYC, Intel Xeon).", "HSE06 single point, 4 runs (170 atoms): 672 to 1,406 s each on 16 vCPUs (AMD EPYC, Intel Xeon)."]}